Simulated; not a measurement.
{"formula": "La2Pt3InSn4", "space_group": "P-4m2", "property": "plasma frequency and Fermi velocity", "method": {"name": "r²SCAN", "program": "The DFT code and BoltzTraP2 26.3.1", "known_error": "In our tests on 28 metals, its plasma frequencies missed the measured ones by 13% in the median and were mostly too high, most of all in the magnets Fe and FeSn, at 1.7 and 2.6 times the measured."}, "notes": ["BoltzTraP2 interpolated the bands from 550 irreducible k-points. The sums over the Fermi surface are at 300 K, without spin–orbit coupling. The plasma frequency is Drude's, unscreened. All electrons are taken to have one mean free path λ, which isn't calculated. Correlations that make electrons heavier are left out."], "values": {"plasma_frequency_eV": 4.27, "rms_fermi_velocity_1e5_m_per_s": 6.84, "resistivity_times_mean_free_path_1e-16_ohm_m2": 19.7, "lowest_plasma_frequency_eV": 2.86, "highest_plasma_frequency_eV": 4.82, "resistivity_times_mean_free_path_along_best_axis_1e-16_ohm_m2": 15.9, "resistivity_times_mean_free_path_along_worst_axis_1e-16_ohm_m2": 37.5}, "structure": {"cell": {"a": 4.564, "c": 11.299}, "sites": [["La", "2g", 0, 0.5, 0.2564], ["Pt", "1a", 0, 0, 0], ["Pt", "2g", 0, 0.5, 0.6245], ["In", "1b", 0.5, 0.5, 0], ["Sn", "1c", 0.5, 0.5, 0.5], ["Sn", "1d", 0, 0, 0.5], ["Sn", "2g", 0, 0.5, 0.8547]], "relaxed_in": "r²SCAN", "starting_structure": "a calculated one from the Alexandria database"}, "ground_state": {"method": "r²SCAN", "program": "dft", "energy_above_hull_meV_per_atom": 61, "magnetic_order": "none"}, "notes_on_the_results": {"notes": ["The plasma frequency is 4.82 eV in the ab plane and 2.86 along c, with a root mean square of 4.27. On their own k-mesh, these sums have 0.35 states per eV and atom at the Fermi level.", "The resistivity times λ is 15.9 × 10⁻¹⁶ Ω m² in the ab plane and 37.5 along c, with a harmonic mean of 19.7."]}, "run_times": {"this_property": ["r²SCAN single point with band energies (10 atoms, 196 k-points, bands at 40 k-points): 30 s on 4 vCPUs (AMD EPYC).", "r²SCAN single point with band energies, 6 runs (10 atoms, 196 k-points): from 14 s (bands at 93 k-points) to 37 s (bands at 320 k-points) on 16 vCPUs (AMD EPYC), summing to 2.8 min.", "BoltzTraP2, band interpolation and Boltzmann transport, 4 runs (10 atoms, 5 bands): from 6 s (40 irreducible k-points) to 8 s (550 irreducible k-points) on 4 vCPUs (AMD EPYC), summing to 29 s.", "Together these used 48 vCPU-minutes."]}}